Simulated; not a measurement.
{"formula": "Sr3GeP4", "space_group": "Pnma", "property": "electric field gradients and quadrupole couplings", "method": {"name": "r²SCAN+rVV10", "program": "dft", "known_error": "In our tests on 74 crystals, 83 quadrupole couplings of various elements lay typically 10% from the measured ones, and within 25% four times in five, though small ones can be far off."}, "notes": ["The gradients are for atoms at rest. Vzz is the tensor's principal value of largest size. A coupling is the size of eQVzz/h, for the isotope's tabulated quadrupole moment Q (Stone, IAEA, INDC(NDS)-0833, 2021). A site's number counts its element's sites in the structure's order."], "caution": "Some of these results are doubtful; see the notes after them.", "values": {"sites": {"Sr1": {"Vzz_1e21_V_per_m2": -4.79, "asymmetry": 0.48, "isotope": "87Sr", "quadrupole_coupling_size_MHz": 35.3, "highest_NQR_line_MHz": 5.78}, "Sr2": {"Vzz_1e21_V_per_m2": 7.91, "asymmetry": 0.34, "isotope": "87Sr", "quadrupole_coupling_size_MHz": 58.3, "highest_NQR_line_MHz": 9.62}, "Ge": {"Vzz_1e21_V_per_m2": -7.26, "asymmetry": 0.88, "Vzz_axis": "at 26° to its shortest bond (to P)", "isotope": "73Ge", "quadrupole_coupling_size_MHz": 34.4, "highest_NQR_line_MHz": 5.36}, "P1": {"Vzz_1e21_V_per_m2": 7.61, "asymmetry": 0.29}, "P2": {"Vzz_1e21_V_per_m2": 8.7, "asymmetry": 0.23}, "P3": {"Vzz_1e21_V_per_m2": 8.88, "asymmetry": 0.94}}}, "structure": {"cell": {"a": 8.114, "b": 10.301, "c": 9.528}, "sites": [["Sr", "4c", 0.1626, 0.25, 0.0862], ["Sr", "8d", 0.0461, 0.5493, 0.3116], ["Ge", "4c", 0.2692, 0.25, 0.5469], ["P", "4c", 0.0408, 0.25, 0.4022], ["P", "4c", 0.1975, 0.25, 0.776], ["P", "8d", 0.1235, 0.5406, 0.9669]], "relaxed_in": "r²SCAN+rVV10", "starting_structure": "a calculated one from the Alexandria database"}, "ground_state": {"method": "r²SCAN+rVV10", "program": "dft", "energy_above_hull_meV_per_atom": 75, "magnetic_order": "none"}, "notes_on_the_results": {"notes": ["By Löwdin's projections, Ge's p orbital along the axis of Vzz holds 0.82 electrons, and the two across it 0.81 each on average. These counts move charge from anions to cations, so they compare only between sites with like neighbours, and to about 0.03 electron. In our tests an imbalance of under 0.2 electron followed the gradient poorly.", "Where the asymmetry is near 1, Vzz's sign and axis say little.", "The remaining notes are on the crystal's structure and ground state.", "At its size, the gap in r²SCAN+rVV10 is typically 20 to 40% too narrow, by our tests, and can be under half the real one."]}, "run_times": {"this_property": ["r²SCAN+rVV10 single point with electric field gradients (32 atoms, 54 k-points): 22 s on 16 vCPUs (AMD EPYC).", "r²SCAN+rVV10 single point (32 atoms, 54 k-points): 23 s on 16 vCPUs (AMD EPYC).", "Together these used 12 vCPU-minutes."]}}